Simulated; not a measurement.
{"series": "desorption of a radical, as the reaction changes (crystal: InN; face: (000-1); cover of the other sites: H; other atom's group: H; at a surface N atom, with one top atom in four uncovered)", "what_changes": "the reaction", "about": "These values are gathered from the members' own records, and the series may have further members that aren't given here. A pair of members is compared in the methods that have both. The methods disagree on it if two put it in opposite orders, each by more than any stated margin, and it's otherwise too close to tell if one is within that margin. Signs are counted likewise. A percentage is null where the mean size is within the margin. Agreement between methods doesn't show that they're right.", "quantities": [{"quantity": "the desorption energy, in eV", "methods_and_checks": ["Plane-wave PAW DFT on slabs in the DFT code, with no zero-point terms. A learned potential proposed the structures, r²SCAN+rVV10 converged them, and any other method is a single point on those. Too few measurements were found to check this sort of step. Against the measured barrier to methyl's desorption from GaAs(001), whose face and coverage needn't be ours, r²SCAN+rVV10 was 0.37 eV too low (19% of its size). On the same structures the error was 0.26 eV (13%) in HSE06-D3(BJ), 0.36 eV (18%) in rev-vdW-DF2, 0.74 eV (38%) in RPBE. RPBE has no dispersion term, so can put a state that dispersion binds, as it does a large adsorbed molecule, far too high. The methods' agreement is therefore also counted without it."], "members": [{"member": "CH₃* → CH₃(g)", "r²SCAN+rVV10": 3.52, "HSE06-D3(BJ)": 3.8, "rev-vdW-DF2": 3.75, "RPBE": 3.21}, {"member": "C₂H₅* → C₂H₅(g)", "r²SCAN+rVV10": 3.56, "HSE06-D3(BJ)": 3.84, "rev-vdW-DF2": 3.73, "RPBE": 2.96}, {"member": "H* → H(g)", "r²SCAN+rVV10": 4.7, "HSE06-D3(BJ)": 4.79, "rev-vdW-DF2": 4.78, "RPBE": 4.53}], "agreement": {"margin": 0.03, "all methods but RPBE": {"on_each_member's_sign": {"agree": 3, "disagree": 0}, "on_each_pair's_order": {"agree": 2, "disagree": 0, "too_close_to_tell": 1}}, "all methods": {"on_each_member's_sign": {"agree": 3, "disagree": 0}, "on_each_pair's_order": {"agree": 2, "disagree": 1}}, "HSE06-D3(BJ) against r²SCAN+rVV10": {"on_each_member's_sign": {"agree": 3, "disagree": 0}, "on_each_pair's_order": {"agree": 3, "disagree": 0}, "mean_difference": 0.217, "mean_absolute_difference_as_percent_of_the_mean_size": 5.5, "mean_absolute_difference_in_changes_between_members_as_percent_of_their_mean_size": 16.1}, "rev-vdW-DF2 against r²SCAN+rVV10": {"on_each_member's_sign": {"agree": 3, "disagree": 0}, "on_each_pair's_order": {"agree": 2, "disagree": 0, "too_close_to_tell": 1}, "mean_difference": 0.16, "mean_absolute_difference_as_percent_of_the_mean_size": 4.1, "mean_absolute_difference_in_changes_between_members_as_percent_of_their_mean_size": 12.7}, "RPBE against r²SCAN+rVV10": {"on_each_member's_sign": {"agree": 3, "disagree": 0}, "on_each_pair's_order": {"agree": 2, "disagree": 1}, "mean_difference": -0.36, "mean_absolute_difference_as_percent_of_the_mean_size": 9.2, "mean_absolute_difference_in_changes_between_members_as_percent_of_their_mean_size": 36.4}}}]}